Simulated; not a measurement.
{"formula": "V4SiC2S", "space_group": "P-6m2", "property": "orbital make-up of the electronic states", "method": {"name": "r²SCAN, with Löwdin's projections of the states", "program": "our DFT code", "known_error": "In our tests on 61 crystals, our DFT code and VASP agreed within 0.05 eV on a centre and 1 point on a share nine times in ten, but another choice of orbitals often changes a share by 10 to 60% of itself, and typically moves a centre by 0.1 eV, or by 0.3 for an early metal's d and 0.7 for a metal's p."}, "notes": ["Our DFT code projects the states on free atoms' orbitals, made orthogonal by Löwdin's method, and our own script averages over energy, so counts and shares are approximate.", "A shell's centre is the mean energy of the middle 80% of its filled states, over all its element's atoms, and its marks are the means around their 10% and 90% points. Its count includes its share of the bonds, so a formally empty shell has one too.", "Energies are from the Fermi level, and states are counted down to −17 eV. A shell may have gaps between its marks, so its centre is a mean and needn't be a level. Weight in a distant band can pull a mark far out, and the centre too.", "Densities of states are of both spins, and are converged to about 5%, except beside narrow peaks and in dips. Those at the Fermi level are averaged over about 0.1 eV, so beside a steep edge they take in its tail.", "The rest of the states lies in shells that aren't named, such as most elements' outer s, or in no orbital, as between the atoms. Most metals' empty p shells aren't projected on, so their neighbours' counts and shares take in part of that weight."], "structure": {"cell": {"a": 3.042, "c": 11.185}, "sites": [["V", "2g", 0, 0, 0.3526], ["V", "2h", "1/3", "2/3", 0.1634], ["Si", "1a", 0, 0, 0], ["C", "2i", "2/3", "1/3", 0.2568], ["S", "1d", "1/3", "2/3", 0.5]], "relaxed_in": "r²SCAN", "starting_structure": "a calculated one from the Open Quantum Materials Database"}, "values": {"filled_shells": {"V 3d": {"electrons_per_atom": 3.9, "centre_eV": -3.1, "lower_mark_eV": -7.4, "upper_mark_eV": -0.5}, "Si 3p": {"electrons_per_atom": 2.9, "centre_eV": -3.75, "lower_mark_eV": -7.9, "upper_mark_eV": -1.4}, "C 2p": {"electrons_per_atom": 3.3, "centre_eV": -4.74, "lower_mark_eV": -6.4, "upper_mark_eV": -3.5}, "S 3p": {"electrons_per_atom": 4.5, "centre_eV": -5.95, "lower_mark_eV": -8.1, "upper_mark_eV": -3.2}}, "states_at_the_fermi_level_per_eV_per_atom": 0.55, "mean_states_per_eV_per_atom_in_ranges_from_the_fermi_level": {"−1.5 to 0 eV": 0.41, "−0.3 to 0 eV": 0.52, "0 to 0.3 eV": 0.63, "0 to 1.5 eV": 1.08}, "shares_at_the_fermi_level_percent": {"V 3d": 86, "Si 3p": 5, "C 2p": 3, "S 3p": 3, "the rest": 3}, "states_at_the_fermi_level_per_eV_per_atom_of_its_element": {"V 3d": 0.95, "Si 3p": 0.23, "C 2p": 0.068, "S 3p": 0.12}}, "ground_state": {"method": "r²SCAN", "program": "our DFT code", "energy_above_hull_meV_per_atom": 106, "magnetic_order": "none"}, "notes_on_the_results": {"notes": ["Within 1.5 eV of the Fermi level the density of states, per eV and atom and averaged over about 0.1 eV, is highest (1.72) at +1.10 eV. It stays above half of that from +0.58 to +1.48 eV. Within 1.5 eV of the Fermi level it is lowest (0.23) at −1.35 eV."]}, "run_times": {"this_property": ["Our DFT code, r²SCAN single point with density of states (8 atoms, 676 k-points, 3,750-point k-mesh for the density of states): 48 s on 4 vCPUs (AMD EPYC)."]}}